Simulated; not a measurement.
{"formula": "YSiBO5", "space_group": "P3_1", "property": "relaxed structure and formation energy", "method": {"name": "r²SCAN", "program": "dft", "known_error": "On oxides and halides in our tests, it missed measured formation enthalpies by 0.07 eV per atom and volumes by 1% on average. Its competing phases and elements may have used any of our builds. Put on one zero, their energies agreed within 0.13 meV per atom in nine of ten, but about one magnetic run in fifty ended in another state."}, "notes": ["A learned potential took the relaxation's first steps, and DFT finished it. No distortion of lower symmetry was looked for, except any that an order of spins or orbitals brings, so the crystal may be unstable against one.", "The hull is built from a list of measured and predicted phases of these elements, in the same method. Most of those were relaxed by a learned potential and then loosely by DFT, which in a few left the potential's cell as it was.", "In our tests the cohesive energies of 22 transition metals missed by 0.4 eV per atom on average, and a compound carries its elements' errors in proportion.", "A label such as O1 counts that element's sites, in the structure's order.", "The gap in r²SCAN is typically 20 to 30% too narrow, by our tests."], "caution": "Some of these results are doubtful; see the notes after them.", "values": {"formation_energy_eV_per_atom": -3.225, "energy_above_hull_meV_per_atom": 18, "cohesive_energy_eV_per_atom": 6.87, "band_gap_eV": 6.04, "gap_is_direct": false, "least_direct_gap_eV": 6.1, "density_g_per_cm3": 4.12, "volume_Å3_per_atom": 10.46, "magnetic_order": "none", "dimensions_of_bonding": 3, "is_polar": true, "nearest_neighbours_Å": {"B–O": 1.44, "Si–O": 1.6, "Y–O": 2.28}, "neighbours": {"Y": "9 O at 2.28 to 2.71 Å", "Si": "4 O (2 at 1.60, 1 at 1.65 and 1 at 1.66 Å) [SiO₄ tetrahedron, angles 100 to 121°]", "B": "4 O (2 at 1.44, 1 at 1.49 and 1 at 1.51 Å)", "O1": "2 B at 1.44 Å (123° apart) and 1 Y at 2.44 Å", "O2 and O4": "1 B at 1.49 to 1.51 Å, 1 Si at 1.65 to 1.66 Å (B–O–Si 123 to 125°) and 2 Y at 2.42 to 2.71 Å", "O3 and O5": "1 Si at 1.60 Å and 2 Y at 2.28 to 2.45 Å"}, "shortest_distances_of_other_pairs_Å": {"Y–Si": 3.25}, "lowest_mixture_of_other_formulas": [{"formula": "YBO3", "space_group": "Cmcm", "share_of_atoms": 0.625, "formation_energy_eV_per_atom": -3.377, "structure_is_from": "the Materials Project"}, {"formula": "SiO2", "space_group": "P3_221", "share_of_atoms": 0.375, "formation_energy_eV_per_atom": -3.021, "structure_is_from": "the Materials Project"}], "energy_above_that_mixture_meV_per_atom": 18}, "structure": {"cell": {"a": 6.661, "c": 6.535}, "sites": [["Y", "3a", 0.0011, 0.4217, 0], ["Si", "3a", 0.001, 0.4265, 0.4972], ["B", "3a", 0.1183, 0.1005, 0.3655], ["O", "3a", 0.0749, 0.0149, 0.5719], ["O", "3a", 0.1424, 0.3376, 0.3482], ["O", "3a", 0.1501, 0.613, 0.67], ["O", "3a", 0.359, 0.1615, 0.3066], ["O", "3a", 0.5189, 0.3803, 0.6622]], "relaxed_in": "r²SCAN", "before_relaxation": {"source": "a guess, made by putting other elements into another crystal's structure, and relaxing or resizing it with learned potentials", "space_group": "P3_1", "cell": {"a": 6.665, "c": 6.524}, "sites": [["Y", "3a", 0.0005, 0.4211, 0], ["Si", "3a", 0.0008, 0.4265, 0.4977], ["B", "3a", 0.1188, 0.1005, 0.3679], ["O", "3a", 0.0761, 0.0168, 0.5754], ["O", "3a", 0.1432, 0.3378, 0.3493], ["O", "3a", 0.1485, 0.6146, 0.67], ["O", "3a", 0.3592, 0.1608, 0.3089], ["O", "3a", 0.5213, 0.3816, 0.6615]]}}, "notes_on_the_results": {"notes": ["Through its 9 O, Y shares edges with 4 Y, 2 Si and 2 B, and corners with 4 Si and 2 B. Through its 4 O, Si shares edges with 2 Y, and corners with 4 Y and 2 B. Through its 4 O, B shares edges with 2 Y, and corners with 2 Y, 2 Si and 2 B (B–O–B 123°).", "The formation energy is relative to hcp Y (ferromagnetic in r²SCAN, unlike the real metal; the moments lower that metal by about 40 meV per Y atom), diamond Si, α-rhombohedral B and O₂ molecules.", "Learned potentials relaxed some other structures of this formula and put them higher, and DFT didn't calculate them, so one may still be lower. The nearest is in space group P3_121, and is estimated to lie about 20 meV per atom higher.", "The relaxed crystal is itself among the listed phases, one built by analogy with a form of NdSiBO₅.", "No moments survive from a start with parallel spins.", "The band gap is indirect, from K to Γ. The least direct gap lies at Γ."]}, "run_times": {"relaxation_and_ground_state": ["The learned potential PET-MAD, first guess at the structure, which DFT may not use (24 atoms): 18 s on 4 vCPUs (AMD EPYC).", "r²SCAN single point, 2 runs (24 atoms): 12 s (4×4×4 k-mesh, spin-polarised) and 14 s (180 k-points) on 16 vCPUs (AMD EPYC).", "r²SCAN relaxation (24 atoms, 4×4×4 k-mesh, 5 steps): 8 s on 16 vCPUs (AMD EPYC).", "r²SCAN single point with band energies, 2 runs (24 atoms, 4×4×4 k-mesh): 14 s (bands at 71 k-points) and 19 s (bands at 57 k-points) on 16 vCPUs (AMD EPYC).", "Together these used 19 vCPU-minutes."]}}